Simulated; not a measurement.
{"formula": "CaS2", "space_group": "I4/mcm", "property": "Bader charges", "method": {"name": "r²SCAN, with Bader's analysis of the density", "program": "our DFT code", "known_error": "In our tests on over 100 crystals, our DFT code's and VASP's mean charges of an element differed by 0.01 e in the median, and by about 0.3 e at most, in perchlorates, where our DFT code's match a calculation with all the electrons."}, "notes": ["A Bader charge is not an oxidation state: in a salt it's usually smaller, and in an alloy it also counts how the atoms share the space.", "Our own script averages the atoms' charges, and gives any maximum of the density on a bond between two like atoms of a non-metal or metalloid to those atoms.", "The remaining notes are on the crystal's structure and ground state.", "The gap in r²SCAN is typically 20 to 30% too narrow, by our tests."], "caution": "The crystal's structure or ground state is in some doubt; see the notes after the results.", "structure": {"cell": {"a": 5.913, "c": 7.194}, "sites": [["Ca", "4a", 0, 0, 0.25], ["S", "8h", 0.1258, 0.6258, 0]], "relaxed_in": "r²SCAN", "starting_structure": "a calculated one from the Alexandria database"}, "values": {"mean_charges_e": {"Ca": 1.52, "S": -0.76}, "mean_basin_volumes_Å3": {"Ca": 13.2, "S": 24.9}}, "ground_state": {"method": "r²SCAN", "program": "our DFT code", "energy_above_hull_meV_per_atom": 66, "magnetic_order": "none"}, "notes_on_the_results": {"notes": ["The remaining notes are on the crystal's structure and ground state.", "Learned potentials relaxed some other structures of this formula and put them higher, and DFT didn't calculate them, so one may still be lower."]}, "run_times": {"this_property": ["Our DFT code, r²SCAN single point with Bader charges (6 atoms, 7×7×7 k-mesh): 7 s on 4 vCPUs (AMD EPYC)."]}}